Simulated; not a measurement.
{"formula": "KYTeS", "space_group": "R3m", "property": "relaxed structure and formation energy", "method": {"name": "r²SCAN+rVV10", "program": "dft"}, "notes": ["A learned potential took the relaxation's first steps, and DFT finished it. No distortion of lower symmetry was looked for, except any that an order of spins or orbitals brings, so the crystal may be unstable against one.", "The values with spin–orbit coupling rest on a further run, with no atom moved. All the others leave it out.", "The hull is built from a list of measured and predicted phases of these elements, in the same method. Most of those were relaxed by a learned potential and then loosely by DFT, which in a few left the potential's cell as it was.", "In our tests the cohesive energies of 22 transition metals missed by 0.4 eV per atom on average, and a compound carries its elements' errors in proportion.", "Our list of phases has no other structure of this formula, so none was compared.", "The gap in r²SCAN+rVV10 is typically 20 to 30% too narrow, by our tests.", "With spin–orbit coupling a gap in r²SCAN+rVV10 is usually too narrow, so it needn't be nearer the real one than the gap without."], "values": {"formation_energy_eV_per_atom": -1.897, "energy_above_hull_meV_per_atom": 39, "cohesive_energy_eV_per_atom": 4.61, "band_gap_eV": 1.56, "gap_is_direct": false, "least_direct_gap_eV": 2.44, "density_g_per_cm3": 3.99, "volume_Å3_per_atom": 29.9, "magnetic_order": "none", "formation_energy_with_spin_orbit_eV_per_atom": -1.893, "band_gap_with_spin_orbit_eV": 1.32, "least_direct_gap_with_spin_orbit_eV": 2.37, "dimensions_of_bonding": 3, "is_polar": true, "nearest_neighbours_Å": {"Y–S": 2.8, "Y–Te": 3.06, "K–S": 3.23}, "neighbours": {"K": "3 S at 3.23 Å and 3 Te at 3.42 Å [KS₃Te₃ octahedron, angles 76 to 101°]", "Y": "3 S at 2.80 Å and 3 Te at 3.06 Å [YS₃Te₃ octahedron, angles 87 to 98°]", "Te": "3 Y at 3.06 Å and 3 K at 3.42 Å", "S": "3 Y at 2.80 Å and 3 K at 3.23 Å"}, "lowest_mixture_of_other_formulas": [{"formula": "KYS2", "space_group": "R-3m", "share_of_atoms": 0.5, "formation_energy_eV_per_atom": -2.206, "structure_is_from": "the Materials Project"}, {"formula": "KYTe2", "space_group": "R-3m", "share_of_atoms": 0.5, "formation_energy_eV_per_atom": -1.666, "structure_is_from": "the Materials Project"}], "energy_above_that_mixture_meV_per_atom": 39}, "structure": {"cell": {"a": 4.226, "c": 23.196}, "sites": [["K", "3a", 0, 0, 0], ["Y", "3a", 0, 0, 0.4839], ["Te", "3a", 0, 0, 0.2299], ["S", "3a", 0, 0, 0.758]], "relaxed_in": "r²SCAN+rVV10", "before_relaxation": {"source": "a calculated one from the Open Quantum Materials Database", "space_group": "R3m", "cell": {"a": 4.247, "c": 23.562}, "sites": [["K", "3a", 0, 0, 0], ["Y", "3a", 0, 0, 0.484], ["Te", "3a", 0, 0, 0.2293], ["S", "3a", 0, 0, 0.7592]]}}, "notes_on_the_results": {"notes": ["Through its 3 Te and 3 S, Y shares edges with 6 Y. That count leaves out K.", "The formation energy is relative to bcc K, hcp Y (ferromagnetic in r²SCAN+rVV10, unlike the real metal; the moments lower that metal by about 40 meV per Y atom), trigonal Te and orthorhombic S₈.", "No moments survive from a start with parallel spins.", "The band gap is indirect, from Γ to the zone-boundary point k = (0, 0.5, 1). The least direct gap lies at the zone-boundary point k = (0, 0.5, 1). Here k is in the reciprocal axes of the conventional cell."], "on_the_method": {"known_error": "On compounds with a large volume per atom in our tests, it missed measured formation enthalpies by 0.06 eV per atom and volumes by 1.7% on average. Its competing phases and elements may have used any of our builds. Put on one zero, their energies agreed within 0.13 meV per atom in nine of ten, but about one magnetic run in fifty ended in another state."}}, "run_times": {"relaxation_and_ground_state": ["The learned potential PET-MAD, first guess at the structure, which DFT may not use (4 atoms): 13 s on 4 vCPUs (Intel Xeon).", "r²SCAN+rVV10 single point, 3 runs (4 atoms): from 6 s (50 k-points) to 12 s (392 k-points) on 4 vCPUs (Intel Xeon), summing to 28 s.", "r²SCAN+rVV10 relaxation (4 atoms, 81 k-points, 5 steps): 9 s on 4 vCPUs (Intel Xeon).", "r²SCAN+rVV10 single point with band energies, 2 runs (4 atoms, 100 k-points): 10 s (bands at 8 k-points) and 11 s (bands at 68 k-points) on 4 vCPUs (Intel Xeon).", "r²SCAN+rVV10+SOC single point with band energies (4 atoms, 50 k-points, bands at 10 k-points): 11 s on 4 vCPUs (Intel Xeon).", "r²SCAN+rVV10+SOC single point with band energies (4 atoms, 50 k-points, with a search for the band edges over many further k-points): 7 s on 16 vCPUs (Intel Xeon).", "Together these used 7.3 vCPU-minutes."]}}